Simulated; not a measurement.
{"property": "XPS core-level shifts at a defect", "host": "zinc-blende BAs", "formula": "BAs", "space_group": "F-43m", "defect": "Sb on a site of B", "symbol": "Sb_B(+2)", "charge": 2, "series": ["Core-level shifts of the host's atoms around a guest on a site of B in zinc-blende BAs"], "method": "Every value is calculated by DFT, and not measured, in the plane-wave PAW program VASP 6.6.1. The cell has 216 sites, on a lattice from r²SCAN in our DFT code, with one mean-value k-point, a cutoff of 320 eV and the PAW files As_GW, B_GW and Sb_d_GW. The start is the lowest state of this charge in an earlier search of many sites, shapes and spins, in r²SCAN and HSE06. Its relaxation is in the meta-GGA r²SCAN, as a closed shell. That state's bonds, charges and core levels are used to choose at most three atoms, within 5.5 Å of the defect. On that structure, r²SCAN, the screened hybrid HSE06 and the GGA PBEsol give each one's binding energy as the difference of two total energies (ΔSCF), without and with a whole core hole. Its electron leaves the cell, the valence electrons relax, and the atoms and the other core electrons are held. The hole has no spin, and there is no spin–orbit coupling. Such an energy holds a constant of the PAW file, so only its shift is given, from a reference in the same supercell. Our own code aligns each cell with the perfect one by its far atoms' core levels, and takes out the potential of a charged defect's images, as Kumagai and Oba's point charges (Phys. Rev. B 89, 195205) in the crystal's calculated static permittivity. The warm-ups start from neutral atoms' density, which in a charged cell draws a harmless warning from VASP's mixer (BRMIX).", "definitions": "A positive shift is to a higher binding energy. It's that between two peaks of one sample, with one Fermi level, in the limit of few defects. A defect that moves the Fermi level also moves all the peaks together, which isn't counted. A charged defect's own potential is counted, with no screening by free carriers or by a nearby defect of the other sign. The initial-state part is from the Kohn–Sham core level in the ground state, and the screening part is the rest, which is negative where the electrons screen the hole better than at the reference. The final state is the one that an SCF with a closed shell reached, and there are no satellites, widths or intensities. Few atoms lie beside a dilute defect, so a shift doesn't show that its peak could be seen. A small v is a vacancy.", "lab_check": "This method missed its lab check, whose mark was a mean miss of 25%. On 36 shifts of a host's atom with one or two known bonds changed, r²SCAN's mean miss was 0.63 eV, or 56% of the measured shifts' mean size (59% in HSE06 and 52% in PBEsol). Of the 34 that were measured at 0.3 eV or more, it gave 33 the right sign and 1 almost no shift, but it gave the smaller shift of Si–H in silicon the wrong sign. All are lines of O, C, Si, Ge or As, so no metal's line was checked, and none was measured at a lone defect in a bulk crystal. They are of the same bond at a surface, at an interface or in a film, where its strain, screening and charge differ. Our shift was too large in 13 of the 14 where our defect was charged (mostly O–H), and too small in 15 of the 22 where it was neutral. On 6 shifts between two forms of a guest, mostly in heavily doped or implanted samples, r²SCAN's mean miss was 2.55 eV (89%), with every sign right. Most of that miss is from two shifts in SiO₂ between forms of opposite charge, which it made about 2.5 times too large.", "known_error": "In our tests in r²SCAN, a cell about twice as large moved 35 shifts at 16 charged defects by a mean 0.02 eV (1.5% of their mean size) and at most 0.08, and 12 shifts at 6 neutral ones by a mean 0.04 eV (6%) and at most 0.15, at a deep defect in silicon. A cutoff of 600 eV with harder PAW files for the light elements moved 20 shifts by a mean 0.01 eV (0.7%). Like atoms' core levels in the perfect cells differ by up to 0.04 eV, and mostly by under 0.01, so a shift of under 0.1 eV means little. Searching 47 defects again, with three times the random moves, found a state that was over 0.1 eV lower at 5 of their 154 stable charges (3%), all in oxides.", "notes": ["Sb's own line isn't given, as this defect is the reference for Sb's other forms in this crystal.", "With one k-point, atoms that should be alike beside a deep defect in silicon can differ in their places and shifts, and the most shifted of them is the one given. This host has shown the same error.", "This PAW file for As freezes the shallow 3d shell that holds the hole, which can put its shifts off, above all beside O or F. ", "In our test on one pair of gas molecules, the frozen core of this PAW file for B made the B 1s shift 7% larger than all-electron ΔSCF's in PySCF."], "lines": [{"line": "As 3d", "atom": "As2", "which": "the As whose bonds the defect changes most, or one of several such, which is on or near a site of its own, 2.5 Å from the nearest part of the defect", "neighbours_in_r²SCAN": "3 B at 2.05 Å and 1 Sb at 2.46 Å", "against": "the line of As in the perfect crystal", "shift_eV": {"r²SCAN": 1.28, "HSE06": 1.32, "PBEsol": 1.22}, "agreement_between_methods": "The three methods agree on the sign. They span 0.10 eV, or 8% of their mean size.", "parts_in_r²SCAN_eV": {"initial_state": 1.41, "screening": -0.13}, "alignment_and_images_included_in_r²SCAN_eV": 0.64, "reference_sites_in_r²SCAN": [{"neighbours": "4 B at 2.07 Å"}]}, {"line": "B 1s", "atom": "B8", "which": "of the B at and around the defect, the one with the largest initial-state shift, which is on or near a site of its own, 3.5 Å from the nearest part of the defect", "neighbours_in_r²SCAN": "4 As at 2.05 to 2.08 Å", "against": "the line of B in the perfect crystal", "shift_eV": {"r²SCAN": 0.87, "HSE06": 0.89, "PBEsol": 0.84}, "agreement_between_methods": "The three methods agree on the sign. They span 0.05 eV, or 6% of their mean size.", "parts_in_r²SCAN_eV": {"initial_state": 0.9, "screening": -0.03}, "alignment_and_images_included_in_r²SCAN_eV": 0.63, "reference_sites_in_r²SCAN": [{"neighbours": "4 As at 2.07 Å"}]}], "structure_in_r²SCAN": {"shape": "One Sb lies on a 4-fold site of B, with 4 As at 2.46 Å.", "largest_force_eV_per_Å": 0.02, "triplet_above_the_closed_shell_at_this_structure_and_k_point_eV": 1.32, "nearest_and_most_shifted_atoms": {"columns": "atom, x, y and z (Å from the defect's middle), and initial-state shift (eV; As 3d and B 1s) from its own site in the perfect crystal, or for one of the defect's own atoms from its reference", "rows": ["Sb1 0.000 0.000 0.000 –", "As2 -1.419 -1.419 1.419 +1.41", "As3 -1.411 1.423 -1.424 +1.40", "As4 1.424 -1.412 -1.423 +1.40", "As5 1.424 1.424 1.412 +1.40", "B6 -2.455 -2.455 -0.016 +0.89", "B7 0.016 -2.455 2.455 +0.90", "B8 -2.455 0.016 2.455 +0.90", "B9 -2.453 -0.008 -2.461 +0.89", "B10 -0.008 -2.453 -2.461 +0.89", "B11 2.462 -0.008 2.453 +0.89", "B12 -2.453 2.462 0.008 +0.88", "B13 -0.008 2.462 2.453 +0.89", "B14 2.462 -2.453 0.008 +0.88", "B15 0.020 2.463 -2.462 +0.89", "B16 2.463 0.020 -2.462 +0.89"]}, "primitive_cell_Å": ["2.3922 -2.3922 0.0000", "-2.3922 0.0000 -2.3922", "2.3922 2.3922 0.0000"], "supercell_matrix": [[-3, 0, 3], [-3, 0, -3], [-3, -6, -3]], "nearest_image_Å": 14.4}, "run_times": ["r²SCAN relaxation in VASP, with core levels and a triplet's single point (216 atoms): 559 s on 16 vCPUs (AMD EPYC).", "r²SCAN relaxation of the perfect cell in VASP, with core levels (216 atoms): 388 s on 16 vCPUs (AMD EPYC).", "r²SCAN single point in VASP, and its Bader charges in critic2 (216 atoms): 219 s on 16 vCPUs (Intel Xeon).", "r²SCAN single points without a core hole and with each, in VASP, from a semilocal warm-up, 3 runs (216 atoms): 281 to 354 s each on 16 vCPUs (AMD EPYC, Intel Xeon).", "HSE06 single point without a core hole, in VASP, from a semilocal warm-up, 2 runs (216 atoms): 762 to 2,243 s each on 16 vCPUs (Intel Xeon).", "HSE06 single point with a core hole, in VASP, from a semilocal warm-up, 4 runs (216 atoms): 546 to 1,930 s each on 16 vCPUs (AMD EPYC, Intel Xeon).", "PBEsol single points without a core hole and with each, in VASP, from a semilocal warm-up, 3 runs (216 atoms): 157 to 270 s each on 16 vCPUs (AMD EPYC, Intel Xeon).", "PBEsol single point without a core hole, in VASP, from a semilocal warm-up (216 atoms): 89 s on 16 vCPUs (AMD EPYC)."]}